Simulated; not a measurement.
{"formula": "FeIr5In4", "space_group": "P4/mmm", "property": "relaxed structure and formation energy", "method": {"name": "r²SCAN", "program": "our DFT code", "known_error": "On magnetic metals in our tests, it missed measured formation enthalpies by 0.08 eV per atom and volumes by 2% on average. Its competing phases and elements may have used any of our builds. Put on one zero, their energies agreed within 0.13 meV per atom in nine of ten, but about one magnetic run in fifty ended in another state."}, "notes": ["The values with spin–orbit coupling rest on a further run, with no atom moved and the spins started along c. All the others leave it out. In our tests on six compounds, our DFT code and VASP differed by 0.01 eV per atom on average in the coupling's effect on the formation energy.", "The hull is built from a list of measured and predicted phases of these elements, in the same method. Most of those were relaxed by a learned potential and then loosely by DFT, which in a few left the potential's cell as it was.", "In our tests the cohesive energies of 22 transition metals missed by 0.4 eV per atom on average, and a compound carries its elements' errors in proportion.", "The states at the Fermi level are averaged over about 0.1 eV.", "A label such as Ir1 counts that element's sites, in the structure's order.", "Our list of phases has no other structure of this formula, so none was compared.", "r²SCAN puts the magnetic metals Cr, Fe and Co too low in energy beside many of their compounds, so one that has been made can seem unstable, most of all where that element is among its competing phases. In our tests, the formation energies of CoSb, Co₂P, Zr₂Co, HfCo₂, FeGe, FeSi and Cr₃Si lay about 0.1 to 0.2 eV per atom above measured ones, but those of Pt's alloys with Cr or Fe (CrPt₃, FePt, FePt₃ and Fe₃Pt) lay about as far below.", "r²SCAN can give a metal moments that are too large, or that the real one lacks, and can choose the wrong order."], "caution": "Some of these results are doubtful; see the notes after them.", "values": {"formation_energy_eV_per_atom": -0.142, "energy_above_hull_meV_per_atom": 72, "cohesive_energy_eV_per_atom": 5.13, "band_gap_eV": 0.0, "states_at_fermi_level_per_eV_per_atom": 0.37, "unenhanced_sommerfeld_coefficient_mJ_per_K2_per_mol_of_atoms": 0.87, "density_g_per_cm3": 15.19, "volume_Å3_per_atom": 16.13, "magnetic_order": "antiferromagnetic", "kind_of_order_is_decided_in_this_method": false, "net_moment_μB_per_formula_unit": 0.0, "formation_energy_with_spin_orbit_eV_per_atom": -0.122, "band_gap_with_spin_orbit_eV": 0.0, "states_at_fermi_level_with_spin_orbit_per_eV_per_atom": 0.36, "dimensions_of_bonding": 3, "is_polar": false, "nearest_neighbours_Å": {"Fe–Ir": 2.6, "Ir–In": 2.8}, "neighbours": {"Fe": "8 Ir at 2.60 Å and 4 Fe at 3.05 Å", "Ir1": "8 In at 2.80 Å and 4 Ir at 3.05 Å [cuboctahedron]", "Ir2": "4 Fe at 2.60 Å, 4 In at 2.84 Å and 5 Ir (1 at 2.91 and 4 at 3.05 Å)", "Ir3": "8 In (4 at 2.80 and 4 at 2.81 Å) and 4 Ir at 3.05 Å [cuboctahedron]", "In1": "8 Ir (4 at 2.80 and 4 at 2.84 Å) and 4 In at 3.05 Å", "In2": "8 Ir (4 at 2.80 and 4 at 2.81 Å) and 4 In at 3.05 Å [cuboctahedron]"}, "shortest_distances_of_other_pairs_Å": {"Fe–In": 3.3}, "lowest_mixture_of_other_formulas": [{"formula": "IrIn2", "space_group": "Fm-3m", "share_of_atoms": 0.6, "formation_energy_eV_per_atom": -0.282, "structure_is_from": "Alexandria"}, {"formula": "FeIr7", "space_group": "Fm-3m", "share_of_atoms": 0.267, "formation_energy_eV_per_atom": -0.071, "structure_is_from": "Alexandria"}, {"formula": "FeIr", "space_group": "Pm-3m", "share_of_atoms": 0.133, "formation_energy_eV_per_atom": -0.2, "structure_is_by_analogy": true}], "energy_above_that_mixture_meV_per_atom": 72}, "structure": {"cell": {"a": 3.051, "c": 17.336}, "sites": [["Fe", "1a", 0, 0, 0], ["Ir", "1d", 0.5, 0.5, 0.5], ["Ir", "2h", 0.5, 0.5, 0.0839], ["Ir", "2h", 0.5, 0.5, 0.2928], ["In", "2g", 0, 0, 0.1901], ["In", "2g", 0, 0, 0.3966]], "relaxed_in": "r²SCAN", "before_relaxation": {"source": "a guess, made by putting other elements into a known structure and scaling its cell", "space_group": "P4/mmm", "cell": {"a": 3.207, "c": 16.062}, "sites": [["Fe", "1a", 0, 0, 0], ["Ir", "1d", 0.5, 0.5, 0.5], ["Ir", "2h", 0.5, 0.5, 0.1006], ["Ir", "2h", 0.5, 0.5, 0.3001], ["In", "2g", 0, 0, 0.197], ["In", "2g", 0, 0, 0.3991]]}}, "notes_on_the_results": {"notes": ["DFT reaches this structure both by itself and after a learned potential has taken the relaxation's first steps. No distortion of lower symmetry was looked for, except any that an order of spins or orbitals brings, so the crystal may be unstable against one.", "The formation energy is relative to ferromagnetic bcc Fe, fcc Ir and tetragonal In.", "The magnetic order is undecided, since the lowest states are too close to rank with confidence."]}, "run_times": {"relaxation_and_ground_state": ["The learned potential PET-OMat, first guess at the structure, which DFT may not use (10 atoms): 10 s on 4 vCPUs (AMD EPYC).", "Our DFT code, r²SCAN single point, 10 runs (10 atoms): from 11 s (324 k-points, light settings) to 34 s (512 k-points, spin-polarised) on 4 vCPUs (AMD EPYC), summing to 3.4 min.", "Our DFT code, r²SCAN single point, 11 runs (spin-polarised): from 14 s (20 atoms, 196 k-points, light settings) to 79 s (40 atoms, 128 k-points, light settings) on 16 vCPUs (AMD EPYC), summing to 5.1 min.", "Our DFT code, r²SCAN relaxation, 2 runs (spin-polarised, 6 steps): 17 s (10 atoms, 288 k-points) and 52 s (20 atoms, 256 k-points) on 16 vCPUs (AMD EPYC).", "Our DFT code, r²SCAN relaxation, 2 runs (10 atoms, 98 k-points, spin-polarised): 15 s (2 steps) and 37 s (7 steps) on 4 vCPUs (AMD EPYC).", "Our DFT code, r²SCAN single point with band energies (20 atoms, 256 k-points, bands at 113 k-points, spin-polarised): 38 s on 16 vCPUs (AMD EPYC).", "Our DFT code, r²SCAN single point with density of states (20 atoms, 98 k-points, 784-point k-mesh for the density of states, spin-polarised): 47 s on 16 vCPUs (AMD EPYC).", "Our DFT code, r²SCAN+SOC single point with density of states (20 atoms, 98 k-points, 784-point k-mesh for the density of states): 2.2 min on 16 vCPUs (AMD EPYC).", "Together these used 2.9 vCPU-hours."]}}